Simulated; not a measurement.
{"formula": "PF5", "space_group": "I4/m", "property": "surface energy and band edges", "of": {"face": "(1 1 0)", "termination": "F, with F at 0.54 Å and PF at 1.34 Å beneath it as cut"}, "method": {"name": "r²SCAN+rVV10 on a slab, with HSE06 for the band edges that are marked so", "program": "dft", "known_error": "In our tests on ten faces, ionisation energies were on average 0.4 eV off in HSE06 and 0.8 in r²SCAN, and up to 1.1 and 1.7 too low (MgO), and seven faces' affinities 0.3 and 0.4 eV off on average, and up to 0.9 and 1.2; the surface energy is untested."}, "notes": ["Layers, chains or molecules can stay where the learned potential left them, with forces under the limit, so the outer atoms' moves are unsure.", "The cut breaks no bond between nearest neighbours.", "The slab is bare and stoichiometric. A learned potential (PET-OMat) chose its cut and starting positions, from which r²SCAN+rVV10 relaxed it, with its middle held. A reconstruction may have been missed.", "The remaining notes are on the crystal's structure and ground state.", "The gap of a halide in r²SCAN+rVV10 is typically 25 to 35% too narrow, by our tests."], "caution": "Some of these results are doubtful; see the notes after them.", "values": {"surface_energy_J_per_m2": null, "ionisation_energy_eV": 10.55, "electron_affinity_eV": 3.18, "ionisation_energy_hse06_eV": 11.81, "electron_affinity_hse06_eV": 2.83, "gap_at_face_eV": 7.37, "tensile_surface_stress_averaged_over_directions_N_per_m": 0.0, "outer_atoms_move_out_from_slab_middle_A": {"F": 0.01}}, "structure": {"cell": {"a": 6.125, "c": 3.584}, "sites": [["P", "2a", 0, 0, 0], ["F", "2b", 0, 0, 0.5], ["F", "8h", 0.0617, 0.2473, 0]], "relaxed_in": "r²SCAN+rVV10", "starting_structure": "a guess, made by putting other elements into another crystal's structure, and relaxing or resizing it with learned potentials", "slab": {"atoms": 36, "thickness_A": 26.0, "surface_cell": {"a": 3.58, "b": 4.69, "gamma": 67.5}}}, "ground_state": {"method": "r²SCAN+rVV10", "program": "dft", "energy_above_hull_meV_per_atom": 131, "magnetic_order": "none"}, "notes_on_the_results": {"notes": ["Relaxed in a learned potential, the crystal would itself distort in this face's cell. That may have lowered the surface energy by up to 0.27 J/m², so it isn't given as a value. The slab's free planes may have distorted too, so its other values are less sure.", "The gap is wider than any in our tests, so the band edges may be off by more than in those.", "The remaining notes are on the crystal's structure and ground state.", "The crystal lies 131 meV per atom above another structure of this formula, one from the Materials Project in space group P6_3/mmc, made of separate PF₅ molecules."]}, "run_times": {"this_property": ["The learned potential PET-OMat, first guess at the structure, which DFT may not use (6 atoms): 9 s on 4 vCPUs (AMD EPYC).", "The learned potential PET-OMat, screening and relaxations of candidate slabs, 3 runs (at most 128 atoms): from 63 s (1 face) to 6.0 min (13 faces) on 16 vCPUs (Intel Xeon), summing to 8.5 min.", "r²SCAN+rVV10 relaxation in a fixed cell, 6 runs (cell with vacuum): from 7 s (42 atoms, 15 k-points, 2 steps) to 78 s (66 atoms, 8 k-points, 21 steps) on 16 vCPUs, summing to 2.7 min.", "r²SCAN+rVV10 single point, 6 runs (cell with vacuum): from 7 s (24 atoms, 36 k-points) to 19 s (66 atoms, 15 k-points) on 16 vCPUs, summing to 73 s.", "r²SCAN+rVV10 single point, 5 runs: from 3 s (6 atoms, 192 k-points) to 12 s (6 atoms, 225 k-points) on 4 vCPUs, summing to 40 s.", "r²SCAN+rVV10 single point with band energies, 3 runs (cell with vacuum): from 15 s (36 atoms, 36 k-points, bands at 47 k-points) to 71 s (66 atoms, 15 k-points, bands at 29 k-points) on 16 vCPUs, summing to 1.9 min.", "r²SCAN+rVV10 single point with band energies, 2 runs (6 atoms, bands at 1 k-point): 3 s (6×6×6 k-mesh) and 7 s (81 k-points) on 4 vCPUs.", "HSE06 single point with band energies (6 atoms, 81 k-points, bands at 2 k-points): 6 s on 16 vCPUs (AMD EPYC).", "HSE06 single point, 2 runs (cell with vacuum): 13 s (30 atoms, 8 k-points) and 16 s (24 atoms, 16 k-points) on 16 vCPUs (AMD EPYC).", "Together these used 4.0 vCPU-hours.", "These runs were for 3 cuts of its faces together."]}}